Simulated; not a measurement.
{"formula": "ScNbFe2", "space_group": "P4/mmm", "property": "orbital make-up of the electronic states", "method": {"name": "r²SCAN, with Löwdin's projections of the states", "program": "our DFT code", "known_error": "In our tests on 61 crystals, our DFT code and VASP agreed within 0.05 eV on a centre and 1 point on a share nine times in ten, but another choice of orbitals often changes a share by 10 to 60% of itself, and typically moves a centre by 0.1 eV, or by 0.3 for an early metal's d and 0.7 for a metal's p."}, "notes": ["Our DFT code projects the states on free atoms' orbitals, made orthogonal by Löwdin's method, and our own script averages over energy, so counts and shares are approximate.", "A shell's centre is the mean energy of the middle 80% of its filled states, over all its element's atoms, and its marks are the means around their 10% and 90% points. Its count includes its share of the bonds, so a formally empty shell has one too.", "Energies are from the Fermi level, and states are counted down to −12 eV, or −17 for Sc 3d and Nb 4d. A shell may have gaps between its marks, so its centre is a mean and needn't be a level. Weight in a distant band can pull a mark far out, and the centre too.", "Densities of states are of both spins, and are converged to about 5%, except beside narrow peaks and in dips. Those at the Fermi level are averaged over about 0.1 eV, so beside a steep edge they take in its tail.", "The rest of the states lies in shells that aren't named, such as most elements' outer s, or in no orbital, as between the atoms. Most metals' empty p shells aren't projected on, so their neighbours' counts and shares take in part of that weight.", "The d shell of Sc is wide enough to take in part of the neighbours' states, so its weight in the filled states and at the Fermi level can be too high.", "The remaining notes are on the crystal's structure and ground state.", "r²SCAN puts the magnetic metals Cr, Fe and Co too low in energy beside many of their compounds, so one that has been made can seem unstable, most of all where that element is among its competing phases.", "r²SCAN can give a metal moments that are too large, or that the real one lacks, and can choose the wrong order."], "values": {"filled_shells": {"Sc 3d": {"electrons_per_atom": 1.9, "centre_eV": -1.73, "lower_mark_eV": -3.6, "upper_mark_eV": -0.6}, "Nb 4d": {"electrons_per_atom": 4.4, "centre_eV": -2.64, "lower_mark_eV": -4.1, "upper_mark_eV": -1.0}, "Fe 3d": {"electrons_per_atom": 6.9, "centre_eV": -1.65, "lower_mark_eV": -3.2, "upper_mark_eV": -0.5}}, "states_at_the_fermi_level_per_eV_per_atom": 0.32, "mean_states_per_eV_per_atom_in_ranges_from_the_fermi_level": {"−1.5 to 0 eV": 1.5, "−0.3 to 0 eV": 0.35, "0 to 0.3 eV": 0.37, "0 to 1.5 eV": 0.74}, "shares_at_the_fermi_level_percent": {"Fe 3d": 39, "Sc 3d": 19, "Nb 4d": 17, "the rest": 24}, "states_at_the_fermi_level_per_eV_per_atom_of_its_element": {"Sc 3d": 0.24, "Nb 4d": 0.22, "Fe 3d": 0.25}}, "structure": {"cell": {"a": 3.098, "c": 6.208}, "sites": [["Sc", "1a", 0, 0, 0], ["Nb", "1b", 0, 0, 0.5], ["Fe", "2h", 0.5, 0.5, 0.2717]], "relaxed_in": "r²SCAN", "starting_structure": "a calculated one from the Alexandria database"}, "ground_state": {"method": "r²SCAN", "program": "our DFT code", "energy_above_hull_meV_per_atom": 160, "magnetic_order": "antiferromagnetic"}, "notes_on_the_results": {"notes": ["Within 1.5 eV of the Fermi level the density of states, per eV and atom and averaged over about 0.1 eV, is highest (2.10) at −0.90 eV. It stays above half of that from −2.98 to −0.33 eV, which reaches beyond those 1.5 eV. Within 1.5 eV of the Fermi level it is lowest (0.32) at the Fermi level."]}, "run_times": {"this_property": ["Our DFT code, r²SCAN single point with density of states (4 atoms, 726 k-points, 4,851-point k-mesh for the density of states, spin-polarised): 72 s on 4 vCPUs (AMD EPYC)."]}}